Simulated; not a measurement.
{"formula": "Ba3Sn2O7", "space_group": "Cmmm", "property": "relaxed structure and formation energy", "method": {"name": "r²SCAN+rVV10", "program": "dft", "known_error": "On layered crystals in our tests, it missed measured formation enthalpies by 0.08 eV per atom and volumes by 1.9% on average. Its competing phases and elements may have used any of our builds. Put on one zero, their energies agreed within 0.13 meV per atom in nine of ten, but about one magnetic run in fifty ended in another state."}, "notes": ["A learned potential took the relaxation's first steps, and DFT finished it. No distortion of lower symmetry was looked for, except any that an order of spins or orbitals brings, so the crystal may be unstable against one.", "The values with spin–orbit coupling rest on a further run, with no atom moved. All the others leave it out.", "The hull is built from a list of measured and predicted phases of these elements, in the same method. Most of those were relaxed by a learned potential and then loosely by DFT, which in a few left the potential's cell as it was.", "A label such as Ba1 counts that element's sites, in the structure's order.", "The formation energy is relative to bcc Ba, grey Sn and O₂ molecules.", "The gap in r²SCAN+rVV10 is typically 20 to 30% too narrow, by our tests."], "values": {"formation_energy_eV_per_atom": -2.56, "energy_above_hull_meV_per_atom": 81, "cohesive_energy_eV_per_atom": 5.36, "band_gap_eV": 2.59, "gap_is_direct": false, "least_direct_gap_eV": 2.7, "density_g_per_cm3": 6.86, "volume_Å3_per_atom": 15.37, "magnetic_order": "none", "formation_energy_with_spin_orbit_eV_per_atom": -2.557, "band_gap_with_spin_orbit_eV": 2.59, "least_direct_gap_with_spin_orbit_eV": 2.69, "dimensions_of_bonding": 3, "is_polar": false, "nearest_neighbours_Å": {"Sn–O": 2.03, "Ba–O": 2.81}, "neighbours": {"Ba1": "12 O (4 at 2.88, 4 at 2.90 and 4 at 2.93 Å) [BaO₁₂ cuboctahedron]", "Ba2": "10 O (8 at 2.81 to 2.91 and 2 at 3.47 Å) and 4 Sn at 3.48 Å", "Sn": "6 O (2 at 2.03, 1 at 2.05 and 3 at 2.08 Å) [SnO₆ octahedron]", "O1, O2 and O3": "2 Sn at 2.03 to 2.08 Å (178 to 180° apart) and 4 Ba at 2.81 to 2.93 Å", "O4": "1 Sn at 2.05 Å and 6 Ba (4 at 2.91 and 2 at 3.47 Å)"}, "shortest_distances_of_other_pairs_Å": {"Ba–Ba": 3.61}, "lowest_mixture_of_other_formulas": [{"formula": "Ba4Sn3O10", "space_group": "I4/mmm", "share_of_atoms": 0.708, "formation_energy_eV_per_atom": -2.617, "structure_is_by_analogy": true}, {"formula": "Ba2SnO4", "space_group": "I4/mmm", "share_of_atoms": 0.292, "formation_energy_eV_per_atom": -2.697, "structure_is_from": "the Materials Project"}], "energy_above_that_mixture_meV_per_atom": 80}, "structure": {"cell": {"a": 4.158, "b": 21.885, "c": 4.052}, "sites": [["Ba", "2a", 0, 0, 0], ["Ba", "4i", 0, 0.1825, 0], ["Sn", "4j", 0, 0.4049, 0.5], ["O", "2c", 0.5, 0, 0.5], ["O", "4i", 0, 0.4058, 0], ["O", "4j", 0, 0.0937, 0.5], ["O", "4j", 0, 0.3114, 0.5]], "relaxed_in": "r²SCAN+rVV10", "before_relaxation": {"source": "a calculated one from the Alexandria database", "space_group": "Cmmm", "cell": {"a": 4.206, "b": 23.134, "c": 4.142}, "sites": [["Ba", "2a", 0, 0, 0], ["Ba", "4i", 0, 0.1751, 0], ["Sn", "4j", 0, 0.4083, 0.5], ["O", "2c", 0.5, 0, 0.5], ["O", "4i", 0, 0.4093, 0], ["O", "4j", 0, 0.0904, 0.5], ["O", "4j", 0, 0.3188, 0.5]]}}, "notes_on_the_results": {"notes": ["Through its 12 O, Ba1 shares faces with 6 Ba and 8 Sn, and corners with 12 Ba. Through its 10 O, Ba2 shares faces with 7 Ba and 4 Sn, edges with 4 Ba, and corners with 8 Ba and 2 Sn. Through its 6 O, Sn shares faces with 8 Ba, and corners with 2 Ba and 5 Sn (Sn–O–Sn 178 to 180°).", "The strongest bonds, judged by their lengths, form layers, but the longer bonds between those, of which the shortest is Ba–O at 3.47 Å, add up to enough for the network to count as three-dimensional. They wouldn't if all were about 0.1 Å longer, so calling it three-dimensional says little about how firmly the layers hold.", "The crystal lies 81 meV per atom above another structure of this formula, one from the Materials Project in space group I4/mmm. That structure has a formation energy of −2.641 eV per atom and 15.3 Å³ per atom, and is listed with 24 atoms in its primitive cell. On its own mesh of k-points, that structure's gap is 2.7 eV in r²SCAN+rVV10.", "No moments survive from a start with parallel spins.", "The band gap is indirect, from the zone-boundary point k = (0.5, 0.5, 0.5) to Γ. The least direct gap lies at Γ. Here k is in the reciprocal axes of the conventional cell."]}, "run_times": {"relaxation_and_ground_state": ["The learned potential PET-MAD, first guess at the structure, which DFT may not use (12 atoms): 16 s on 4 vCPUs (AMD EPYC).", "r²SCAN+rVV10 single point, 3 runs (12 atoms): from 7 s (30 k-points) to 20 s (243 k-points) on 4 vCPUs (AMD EPYC), summing to 40 s.", "r²SCAN+rVV10 relaxation (12 atoms, 42 k-points, 7 steps): 21 s on 4 vCPUs (AMD EPYC).", "r²SCAN+rVV10 single point with band energies (12 atoms, 60 k-points, bands at 83 k-points): 8 s on 16 vCPUs (AMD EPYC).", "r²SCAN+rVV10 single point with band energies (12 atoms, 60 k-points, bands at 18 k-points): 9 s on 4 vCPUs (AMD EPYC).", "r²SCAN+rVV10+SOC single point with band energies (12 atoms, 30 k-points, bands at 11 k-points): 7 s on 16 vCPUs (AMD EPYC).", "Together these used 9.7 vCPU-minutes."]}}